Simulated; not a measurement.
{"formula": "NaAuNpTe3", "space_group": "Cmcm", "property": "band gap", "method": {"name": "HSE06, without phonons or spin–orbit coupling", "program": "dft", "known_error": "We have no test on such magnets, and in our tests on four magnetic dioxides of actinides HSE06 missed the measured gap by 0.3 eV on average."}, "notes": ["Whether the gap is direct is judged in the zone of the magnetic cell, which is twice as large as the crystal's primitive cell and folds its bands.", "Spin–orbit coupling, which is left out, splits a partly filled f shell, and may change this gap markedly.", "The remaining notes are on the crystal's structure and ground state.", "A partly filled 5f shell has several states in r²SCAN, and a calculation can end in one that is up to 0.1 eV per atom above the lowest, with another gap and another ranking of the magnetic orders.", "The ground state's moments on neptunium are the spins alone, without the orbital moments that spin–orbit coupling brings. The real moments on neptunium, and their order, may be quite different, or they may vanish.", "r²SCAN+rVV10 can choose the wrong magnetic order, or give one to a crystal that really has none."], "caution": "The crystal's structure or ground state is in some doubt; see the notes after the results.", "values": {"band_gap_eV": 0.77, "gap_type": "indirect", "least_direct_gap_eV": 1.15, "band_gap_with_spin_orbit_eV": null}, "structure": {"cell": {"a": 4.292, "b": 14.727, "c": 11.233}, "sites": [["Na", "4c", 0, 0.2276, 0.25], ["Au", "4c", 0, 0.5295, 0.25], ["Np", "4a", 0, 0, 0], ["Te", "4c", 0, 0.91, 0.25], ["Te", "8f", 0, 0.3571, 0.5575]], "relaxed_in": "r²SCAN+rVV10", "starting_structure": "a calculated one from the Open Quantum Materials Database"}, "ground_state": {"method": "r²SCAN+rVV10", "program": "dft", "energy_above_hull_meV_per_atom": 41, "band_gap_eV": 0.46, "band_gap_with_spin_orbit_eV": 0.46, "magnetic_order": "antiferromagnetic"}, "notes_on_the_results": {"notes": ["HSE06 with spin–orbit coupling isn't set up here for magnets. The change that the coupling makes in r²SCAN+rVV10 would leave a gap of 0.77 eV, but what it does to this partly filled shell there needn't hold in HSE06.", "The remaining notes are on the crystal's structure and ground state.", "The ground state's band edges weren't searched for again with spin–orbit coupling, so its gap with that may be too wide."]}, "run_times": {"this_property": ["HSE06 single point with band energies, 2 runs (24 atoms, 12 k-points, bands at 9 k-points, spin-polarised): 33 to 45 min each on 32 vCPUs (Intel Xeon).", "PBEsol+U single point, 2 runs (24 atoms, 4 k-points, spin-polarised): 2.3 to 7.8 min each on 4 vCPUs (Intel Xeon).", "PBEsol+U search for the lowest filling of the orbitals (24 atoms, 4 k-points, spin-polarised, light settings): 5.6 min on 4 vCPUs (Intel Xeon).", "Together these used 43 vCPU-hours."]}}